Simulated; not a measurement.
{"formula": "Ca4SiN4", "space_group": "P2_1/c", "property": "point defect", "of": {"defect": "interstitial N"}, "method": {"name": "r²SCAN supercell at one k-point, searched from several starting structures in PBEsol, relaxed in VASP, given its energies by single points in our DFT code, corrected for its size, and set against HSE06's band edges", "program": "VASP 6.6.1 for the supercells' structures, with our DFT code for their energies, our DFT code for the band edges and the permittivity, and pydefect 0.10.1 for the correction", "known_error": "This sort of defect wasn't checked systematically, but donors' levels deeper than 0.1 eV were 0.4 eV from measured ones on average, and anion vacancies' 0.6 eV, and localised holes were up to 0.8 eV too deep; formation energies were 0.5 eV off for Schottky and Frenkel pairs, nearly all in halides, and a like calculation of neutral oxygen vacancies was 0.8 eV off. All those tests but the oxygen vacancies' had VASP's energies for the supercells, and not our DFT code's. The cells weren't relaxed again in our DFT code, which would usually change the energies only slightly. A capture's relaxation and emission peak are more sensitive to that."}, "notes": ["Charges from +3 to −3 were calculated, in a supercell of 72 atoms whose images lie 10.9 Å apart. There, at one mean-value k-point, away from Γ, VASP relaxed 24 defect structures with PBEsol, and then, with r²SCAN, the best at each charge that the defect held. A relaxation stops, often at its first step in the second functional, once it is predicted to gain under 4 meV more in the first or 8 meV in the second, and that gain is counted. One that runs out of steps may have up to 50 meV left. The size correction (after Kumagai and Oba) uses a static permittivity of 13.2 to 17.7 by axis.", "N₂ is taken as no richer than at 1000 K and 1 bar, and all else is at 0 K.", "The remaining notes are on the crystal's structure and ground state.", "The gap in r²SCAN is typically 20 to 30% too narrow, by our tests."], "caution": "Some of these results are doubtful; see the notes after them.", "values": {"host_band_gap_eV": 2.46, "stable_charges": [3, 2, 1, 0, -1], "further_charges_may_be_stable": true, "transition_levels": [{"charges": "+3/+2", "above_valence_band_eV": 0.02, "below_conduction_band_eV": 2.44}, {"charges": "+2/+1", "above_valence_band_eV": 0.4, "below_conduction_band_eV": 2.07}, {"charges": "+1/0", "above_valence_band_eV": null, "below_conduction_band_eV": null}, {"charges": "0/-1", "above_valence_band_eV": 1.49, "below_conduction_band_eV": 0.98, "kind": "hole localised at the defect"}], "formation_energy_with_fermi_level_at_valence_band_top_eV": {"+3": 0.17, "+2": 0.19, "+1": 0.58, "0": 1.68, "-1": 3.16, "-2": 5.92, "-3": 8.34}, "formation_energy_with_fermi_level_in_mid_gap_eV": 1.68, "growth_for_these_energies": {"favours_the_defect": "most", "chemical_potentials_from_elements_at_0_K_eV": {"N": -1.03}, "in_equilibrium_with": ["N₂ gas at 1000 K and 1 bar"]}, "opposite_growth": {"chemical_potentials_from_elements_at_0_K_eV": {"N": -2.18}, "in_equilibrium_with": ["solid Ca₅Si₂N₆ from the Materials Project", "solid Ca₂N from the Materials Project"], "adds_to_formation_energy_eV": 1.15}, "unpaired_electrons": {"+3": 0, "+2": 1, "+1": 2, "0": 1, "-1": 0}, "capture_of_a_carrier": {"charge_before": 0, "captures": "electron", "zero_phonon_line_eV": 0.98, "relaxation_energy_eV": 0.67, "mean_phonon_energy_meV": 74, "huang_rhys_factor": 9.1, "classical_barrier_to_nonradiative_capture_eV": 0.03, "emission_peak_if_radiative_eV": null, "emission_width_at_300_K_eV": null}}, "structure": {"cell": {"a": 9.138, "b": 5.958, "c": 10.952, "beta": 116.29}, "sites": [["Ca", "4e", 0.0459, 0.0805, 0.3787], ["Ca", "4e", 0.149, 0.0776, 0.154], ["Ca", "4e", 0.3548, 0.6514, 0.2317], ["Ca", "4e", 0.4194, 0.244, 0.4563], ["Si", "4e", 0.233, 0.6464, 0.4516], ["N", "4e", 0.0941, 0.7458, 0.5114], ["N", "4e", 0.1626, 0.0684, 0.8256], ["N", "4e", 0.3001, 0.621, 0.8885], ["N", "4e", 0.3984, 0.5306, 0.6047]], "relaxed_in": "r²SCAN", "starting_structure": "a measured one from the Crystallography Open Database"}, "ground_state": {"method": "r²SCAN", "program": "our DFT code", "energy_above_hull_meV_per_atom": 0, "magnetic_order": "none"}, "notes_on_the_results": {"notes": ["Aligned by the mean electrostatic potential, HSE06's valence-band top lies 0.52 eV below r²SCAN's, and its conduction-band bottom 0.11 eV above r²SCAN's, whose gap is 1.84 eV with the supercell's settings. Unless it is said below, a deep level stays put while those edges move, so its depth changes by that edge's shift.", "The formation energies and levels are from single points in our DFT code with r²SCAN, at the same k-point, on the structures that VASP relaxed: the perfect cell's and the defect's at charges of +3, +2, +1, 0, −1, −2 and −3, and also as the trapped hole distorts it. The elements' energies are our DFT code's too, as the chemical potentials are. The structures, the spins, the orbitals that decide which states count and the relaxation that follows a capture are VASP's. So are r²SCAN's own gap and band edges above, and the energy by which the perfect crystal traps a carrier, which therefore compares only roughly with the energies here.", "The level (+1/0) isn't settled, since if the localised hole comes out too deep, it comes out too near the valence band. The crossing (+1/−1) doesn't depend on that, and lies 1.29 eV above the valence-band top. At the level (0/−1) the hole is localised on a pair of N that were 1.54 Å apart. Its energy is taken from the orbital that it empties, in the distorted cell with that orbital filled, since r²SCAN would spread it out, and moves with the valence-band top from r²SCAN to HSE06.", "At a charge of −1, it has 1 N at 1.54 Å. At a charge of +1, with two unpaired electrons and 78% of the atoms' spin on two N, it has 1 N at 1.30 Å. At a charge of +2, with one unpaired electron and 67% of the atoms' spin on two N, it has 1 N at 1.25 Å. At a charge of +3, it has 1 N at 1.18 Å, and one N atom has moved 1.0 Å off its site. At a charge of 0 the defect has the localised hole. It is shared by two N, which close from 1.54 to 1.42 Å and hold 38% and 29% of its orbital.", "At a charge of −3 it or the atoms near it can rearrange, but the best such structure that was found misses being stable by 0.25 eV where it comes nearest: it has 4 Ca at 2.17 to 2.32 Å.", "From its element at 0 K, whatever else that would form, it costs 1.03 eV less.", "At a charge of 0 the defect can capture an electron from the conduction-band bottom, which frees 0.98 eV. The atoms then move, by 1.6 amu^½ Å in mass-weighted distance, and give 0.67 eV to phonons, so the emission peaks at 0.30 eV. Of that relaxation, 0.22 eV is the correction for the cell's size, mostly for the ions' polarisation beyond it. The motion and its forces are only those within the cell. By the forces that set off that motion, the phonons' mean energy is 74 meV, and so the Huang–Rhys factor is 9.1. That makes the band 0.53 eV wide at half its height in the cold, and 0.56 eV at 300 K. The two states' parabolas cross 0.03 eV up, which is the classical barrier to capture without light. Any error in HSE06's gap passes into these energies. Stiff modes rule the phonons' mean energy, so the Huang–Rhys factor is a lower bound. By these energies so much of what the capture frees goes to phonons that it would hardly give light, so its peak and width are only for information. In our tests in GaN, this method's emission peaks were 0.15 to 0.9 eV too low.", "That near the valence-band top, and at so high a charge, (+3/+2) may not lie in the gap at all, given the error of the correction for the cell's size. The search stops at a charge of +3, though the defect has more electrons to lose. So a level may be missing, and the formation energy too high where the Fermi level is low.", "By this method a hole also traps itself in the perfect crystal, by 0.31 eV, so no more than the rest of its depth binds it to the defect.", "These numbers aren't settled, and are only for information. Counted from the valence-band top, the runs put the level (+1/0) at 1.09 eV.", "The level (+3/+2) lies inside r²SCAN's own valence band, and would leave the gap if it moved with that edge to HSE06's. The level (+2/+1) lies inside r²SCAN's own valence band, and would leave the gap if it moved with that edge to HSE06's. By this method, the last hole at a charge of +3 and +2 is bound hardly more deeply, if at all, than one that traps itself in the perfect crystal, which gains 0.31 eV with its self-interaction avoided. So it may belong or pass to the host, and those charges may not be stable. The charge 0 is stable by only 0.20 eV, which is within this method's error, so it may not be stable at all. Each charge's spin was chosen at a k-point that splits degenerate levels, and in PBEsol unless another came close there, so a higher one may be the true one. Only its likeliest places were calculated, so a lower one may have been missed. Only the nearest neighbours are listed, so longer bonds may be left out. HSE06 often makes so wide a gap too narrow, by a few tenths of an eV or, in the widest, by over 2 eV, so levels may lie further from one edge or both than is given, and one just inside the true gap may be missed. The edges' error also passes into the formation energies of charged states, and of those with a shallow or localised carrier.", "The remaining notes are on the crystal's structure and ground state.", "Learned potentials relaxed some other structures of this formula and put them higher, and DFT didn't calculate them, so one may still be lower."]}, "run_times": {"this_property": ["Our DFT code, r²SCAN single point (36 atoms, 24 k-points): 13 s on 4 vCPUs (Intel Xeon 6975P-C).", "Our DFT code, HSE06 single point (36 atoms, 24 k-points): 2.1 min on 32 vCPUs (AMD EPYC).", "Our DFT code, r²SCAN single point with band energies (36 atoms, 50 k-points, bands at 4 k-points): 9 s on 16 vCPUs (AMD EPYC).", "Our DFT code, r²SCAN DFPT Γ-point phonons, permittivity and Born charges with their ground state (36 atoms, 36 k-points, further k-points of its own for the field's response): 1.9 min on 16 vCPUs (AMD EPYC).", "pydefect, finite-size charge corrections, 34 runs: 2 to 4 s each on 4 vCPUs (Intel Xeon), summing to 71 s.", "Our DFT code, r²SCAN single point, 9 runs (1 k-point): from 48 s (72 atoms) to 2.1 min (73 atoms, spin-polarised, charged cell) on 4 vCPUs (Intel Xeon), summing to 11 min.", "Our DFT code, r²SCAN single point with band energies (36 atoms, 50 k-points, bands at 12 k-points): 1.9 min on 4 vCPUs (Intel Xeon).", "Its runs, timed or not, include those on the perfect crystal, and any on an element, but not those behind its hull of competing phases."]}}